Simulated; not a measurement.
{"formula": "Nd2MgSnO6", "space_group": "P2_1/c", "property": "orbital make-up of the electronic states", "method": {"name": "r²SCAN, with Löwdin's projections of the states", "program": "our DFT code", "known_error": "In our tests on 61 crystals, our DFT code and VASP agreed within 0.05 eV on a centre and 1 point on a share nine times in ten, but another choice of orbitals often changes a share by 10 to 60% of itself, and typically moves a centre by 0.1 eV, or by 0.3 for an early metal's d and 0.7 for a metal's p."}, "notes": ["Our DFT code projects the states on free atoms' orbitals, made orthogonal by Löwdin's method, and our own script averages over energy, so counts and shares are approximate.", "A shell's centre is the mean energy of the middle 80% of its filled states, over all its element's atoms, and its marks are the means around their 10% and 90% points. Its count includes its share of the bonds, so a formally empty shell has one too.", "What a shell has below the lowest energy that is counted, as in the 2s bands of N, O and F, is left out, so its count can be short.", "Energies are from the valence-band top, and states are counted down to −12 eV, or −17 for Sn 5s. A shell may have gaps between its marks, so its centre is a mean and needn't be a level. Weight in a distant band can pull a mark far out, and the centre too.", "The shares of the highest filled and the lowest empty state are means over any states that are degenerate with them. Those within 0.3 eV can differ, since a flatter band nearby can outweigh that state.", "The d shell of Nd is wide enough to take in part of the neighbours' states, so its weight in the filled states can be too high.", "These states are calculated without spin–orbit coupling, which would split Sn 5p.", "The remaining notes are on the crystal's structure and ground state.", "Nd is calculated as trivalent, with its 4f electrons held in the core, so their moment and levels are left out. Its PAW file is pslibrary's, regenerated with an added f projector that was set by agreement with VASP.", "The gap in r²SCAN is usually too narrow, but the 4f levels that are left out, above all Pr's and Tb's, can really lie inside a wide gap, and make the real one narrower still.", "The ground state's values with spin–orbit coupling are our DFT code's without it, plus the changes that VASP finds in r²SCAN, since our DFT code can't add it with our PAW files that hold 4f electrons in the core."], "caution": "Some of these results are doubtful; see the notes after them.", "values": {"filled_shells": {"Nd 5d": {"electrons_per_atom": 1.2, "centre_eV": -2.05, "lower_mark_eV": -3.9, "upper_mark_eV": -0.7}, "Sn 5s": {"electrons_per_atom": 0.6, "centre_eV": -5.88, "lower_mark_eV": -11.1, "upper_mark_eV": -4.8}, "Sn 5p": {"electrons_per_atom": 0.9, "centre_eV": -3.25, "lower_mark_eV": -4.0, "upper_mark_eV": -1.8}, "O 2p": {"electrons_per_atom": 5.1, "centre_eV": -1.48, "lower_mark_eV": -3.7, "upper_mark_eV": -0.3}}, "shares_within_0.3_eV_of_the_valence_band_top_percent": {"O 2p": 95, "Nd 5d": 2, "the rest": 3}, "shares_within_0.3_eV_of_the_conduction_band_bottom_percent": {"Sn 5s": 24, "O 2p": 17, "Nd 5d": 3, "the rest": 56}, "shares_of_the_highest_filled_state_percent": {"O 2p": 95, "Nd 5d": 1, "the rest": 4}, "shares_of_the_lowest_empty_state_percent": {"Sn 5s": 22, "O 2p": 15, "the rest": 63}}, "structure": {"cell": {"a": 5.538, "b": 5.748, "c": 9.663, "beta": 124.67}, "sites": [["Nd", "4e", 0.2337, 0.056, 0.7494], ["Mg", "2a", 0, 0, 0], ["Sn", "2d", 0.5, 0, 0.5], ["O", "4e", 0.1494, 0.2003, 0.4471], ["O", "4e", 0.2464, 0.7045, 0.4453], ["O", "4e", 0.3533, 0.0347, 0.2514]], "relaxed_in": "r²SCAN", "starting_structure": "a calculated one from the Open Quantum Materials Database"}, "ground_state": {"method": "r²SCAN", "program": "our DFT code", "energy_above_hull_meV_per_atom": 0, "magnetic_order_without_4f_moments": "none"}, "notes_on_the_results": {"notes": ["The rest of the states lies in shells that aren't named, such as most elements' outer s, or in no orbital, as between the atoms. At the conduction-band bottom it is so large that the named shells are a poor description. Most metals' empty p shells aren't projected on, so their neighbours' counts and shares take in part of that weight."]}, "run_times": {"this_property": ["Our DFT code, r²SCAN single point with density of states (20 atoms, 100 k-points, 700-point k-mesh for the density of states): 38 s on 16 vCPUs (AMD EPYC)."]}}